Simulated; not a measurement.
{"material": "amorphous SiO₂/largely crystalline HfO₂ with an oxide layer of 75% Mg and 25% W", "family": "dipole layers between amorphous silica and largely crystalline hafnia", "design": {"dopant": "Mg", "codopant": "W", "share": 25}, "added_cations_1e14_per_cm2": {"Mg": 5.44, "W": 1.81}, "method": "Learned potentials made this structure. NEP89 quenched the two films, and PET-MAD relaxed them, and then, with every mass set to 25 u, melted the middle of the stack at 5000 K, held it at 3200 K for 4.5 ps, cooled it to 1400 K in 9 ps and then to 100 K, and relaxed it. r²SCAN at 500 eV (PAW, Γ point, dipole correction) then relaxed it for up to 12 steps, towards 0.12 eV/Å. Atoms tagged 0 stayed where the potentials put them, and those tagged 2 moved as one body. The undoped stacks' and crystalline oxides' values were calculated beforehand in the DFT code, with the same PAW files. A threshold shift is the vacuum step of a blank, which is the same stack with a layer of HfO₂, less this stack's.", "check_against_measurements": "This method missed its check: for six elements, differences between mean shifts were 0.32 V off, where 0.25 was allowed and predicting no change gives 0.44. That supports a large change's direction, and not its size. The other quantities are unchecked. No measured shift was compared for W.", "limits": "There is no silicon channel, gate metal or fixed charge, and the layer was put at the interface by hand. The potentials have no explicit long-range electrostatics. PET-MAD's energies favour large dipoles more than r²SCAN's do, so it probably exaggerates differences between layers. The slab's free faces can set its gap. The melt's height is fixed by an assumed volume for each oxide, which the added thickness mostly repeats.", "note": "This is one small glass. Its step scatters from glass to glass by 0.6 to 1.2 V, depending on the layer, so only the mean of many is a prediction. A state's shares are as the DFT code divides it among the atoms, and another division would give other shares.", "zero_of_the_shifts": "The blank only adds HfO₂ to HfO₂, which should shift nothing, yet its vacuum step lies 0.26 ± 0.05 V from that of the stack with no layer, for an unknown cause. So the zero of these shifts is unsure by about that much, and those from the blank were mostly more negative than the measured ones. This layer's mean shift is negative from the blank and positive from the stack with no layer, so the calculation doesn't show which way it moves a threshold.", "threshold_shift_of_all_cells_V": {"mean": -0.252, "standard_error": 0.067, "cells": 127, "mean_from_the_stack_with_no_layer": 0.016}, "r2SCAN": {"vacuum_step_hafnia_less_silica_eV": -1.093, "slab_gap_eV": 2.684, "highest_filled_state_shares": {"O": 0.94, "Si": 0.02, "Hf": 0.02, "Mg": 0.01, "W": 0.0}, "lowest_empty_state_shares": {"O": 0.39, "Si": 0.01, "Hf": 0.03, "Mg": 0.0, "W": 0.56}, "threshold_shift_V": -0.803, "largest_force_left_eV_per_angstrom": 0.113, "dopants": {"Mg": {"effective_coordination_number": 4.08, "oxygen_bond_angstrom": 2.017, "share_of_its_oxygens_on_Si": 0.55, "share_of_its_oxygens_on_Hf": 0.45}, "W": {"effective_coordination_number": 4.16, "oxygen_bond_angstrom": 1.833, "share_of_its_oxygens_on_Si": 0.3, "share_of_its_oxygens_on_Hf": 0.5}}, "Si_O_Si_bridges": 39, "oxygens_on_one_Si": 18, "O_O_bonds": 0}, "structure_from_the_learned_potentials": {"cell_angstrom": [10.5, 10.5, 29.0], "elements": "O O O O Si Si O Si Si Si Si O O Si O O O O Si O O O Si O O O Si Si O Si Si Si Si O O O O Si O O O Si O Si O O O O Si O O O O O O Si Si O Si O O O O O Si O O O O Si O O Hf O O O O O O O O O O O O O O Hf O Hf O Hf O O Hf O O O O O Hf Hf O Hf O O O O O Hf O Hf Hf Hf O Hf O Hf O Hf O O O O O O Hf Hf Hf O Hf O O O Hf Hf Hf O O O O Hf Hf O Mg W O O O O W O O Mg O Mg Mg O O O Mg O O Mg", "tags": "11100110101111110100100100100100010101110111101110000011010011101010010111211112112221122211221212112121222222211222121212121112221211212112111211111111111111111111", "positions_angstrom": [[3.3, 4.632, 11.528], [9.42, 6.894, 11.655], [10.446, 4.53, 12.331], [1.158, 9.436, 7.494], [10.282, 9.322, 8.3], [5.695, 2.632, 15.123], [3.681, 6.368, 14.804], [3.871, 9.848, 6.808], [9.313, 4.067, 13.41], [7.702, 5.45, 6.759], [3.628, 0.232, 9.694], [3.527, 7.029, 10.266], [1.269, 6.298, 11.012], [7.684, 7.891, 15.689], [5.673, 7.747, 11.704], [4.998, 4.12, 15.145], [6.388, 6.367, 6.56], [2.291, 2.876, 14.744], [8.786, 3.986, 9.152], [4.925, 8.612, 6.638], [10.01, 4.872, 9.75], [4.45, 1.598, 9.129], [5.206, 7.167, 7.321], [10.101, 1.39, 10.754], [5.641, 7.363, 8.886], [8.546, 9.056, 5.72], [1.156, 3.852, 15.26], [4.771, 2.083, 7.616], [7.656, 3.997, 6.025], [2.608, 5.701, 10.423], [1.164, 9.407, 5.882], [3.706, 4.853, 8.216], [9.131, 0.048, 6.123], [4.784, 4.601, 9.471], [3.899, 6.18, 7.281], [8.172, 3.289, 10.453], [9.299, 10.493, 7.753], [4.9, 4.189, 11.08], [7.427, 1.15, 11.507], [4.642, 1.426, 15.452], [9.624, 7.906, 7.839], [0.623, 0.109, 10.877], [10.03, 3.585, 14.892], [8.75, 2.071, 11.359], [5.715, 0.212, 12.966], [0.422, 7.996, 5.474], [2.193, 0.526, 10.454], [5.888, 5.018, 11.948], [4.917, 7.873, 10.295], [3.931, 3.467, 7.384], [6.352, 2.299, 7.484], [4.395, 0.877, 6.573], [0.125, 0.099, 5.416], [2.744, 9.601, 5.623], [8.22, 8.688, 13.37], [2.07, 6.701, 14.813], [9.46, 7.758, 6.204], [4.439, 9.556, 10.582], [7.792, 2.586, 6.83], [8.871, 6.288, 5.984], [5.049, 2.565, 11.443], [8.985, 2.583, 12.854], [6.618, 6.908, 14.827], [8.246, 1.367, 5.841], [6.073, 1.63, 12.322], [8.867, 2.793, 8.042], [8.242, 5.164, 13.638], [2.251, 5.004, 8.915], [7.91, 5.144, 8.365], [10.309, 5.637, 11.161], [3.472, 9.816, 8.396], [0.089, 9.467, 9.848], [4.736, 4.698, 19.464], [3.142, 6.055, 19.943], [1.439, 9.504, 23.581], [0.234, 10.177, 18.454], [8.757, 3.647, 17.573], [7.093, 7.187, 17.144], [3.526, 9.761, 14.193], [6.682, 6.006, 23.584], [1.674, 7.814, 18.63], [1.61, 9.946, 16.053], [1.754, 7.754, 21.764], [9.497, 9.509, 23.531], [9.493, 6.013, 23.538], [8.427, 1.062, 17.671], [9.458, 7.756, 18.408], [5.534, 0.756, 23.152], [4.284, 4.264, 21.571], [8.126, 6.01, 22.062], [5.426, 2.811, 19.701], [7.527, 7.603, 19.138], [4.284, 0.757, 21.566], [7.009, 4.258, 21.768], [6.839, 2.68, 18.247], [7.008, 0.758, 21.768], [5.786, 0.979, 18.121], [4.24, 6.016, 23.529], [8.34, 5.863, 19.946], [0.554, 5.437, 19.257], [5.538, 4.258, 23.155], [1.84, 2.599, 18.149], [7.008, 7.758, 21.77], [2.084, 5.875, 17.997], [1.757, 0.756, 21.764], [9.536, 0.758, 21.578], [9.496, 2.508, 23.532], [6.683, 9.508, 23.584], [1.754, 4.26, 21.758], [2.872, 9.506, 22.048], [4.241, 9.509, 23.521], [9.439, 0.662, 19.451], [10.05, 8.249, 13.02], [0.291, 0.756, 23.159], [9.535, 4.26, 21.579], [5.533, 7.757, 23.156], [1.338, 7.704, 13.822], [0.292, 4.257, 23.159], [5.763, 6.431, 19.706], [0.289, 7.755, 23.162], [1.508, 6.978, 16.314], [1.438, 6.003, 23.582], [3.209, 4.143, 18.208], [1.438, 2.51, 23.575], [4.222, 9.362, 16.768], [2.831, 2.284, 19.938], [4.235, 0.942, 19.415], [2.874, 6.008, 22.05], [8.124, 9.508, 22.06], [4.241, 2.509, 23.52], [9.508, 4.208, 19.414], [6.682, 2.508, 23.579], [8.269, 9.532, 19.952], [3.368, 9.627, 19.915], [8.126, 2.508, 22.058], [5.406, 5.895, 16.21], [2.873, 2.509, 22.046], [5.947, 4.51, 17.729], [8.172, 2.525, 19.902], [9.536, 7.755, 21.578], [0.188, 2.477, 19.319], [0.332, 8.59, 17.202], [4.198, 7.843, 19.361], [4.283, 7.756, 21.568], [6.958, 6.417, 12.811], [3.31, 10.497, 15.794], [8.802, 1.0, 14.948], [0.311, 1.856, 16.681], [3.056, 1.123, 17.632], [9.335, 7.988, 15.682], [9.112, 2.104, 16.273], [6.373, 2.498, 13.66], [7.055, 9.397, 15.714], [7.434, 10.31, 14.019], [1.519, 5.202, 14.388], [6.094, 9.824, 17.272], [0.205, 7.357, 19.929], [5.872, 8.845, 18.938], [4.097, 6.629, 17.579], [1.186, 4.242, 16.849], [4.67, 9.196, 12.678], [0.408, 9.894, 12.296], [6.98, 2.575, 16.121], [3.411, 4.404, 13.878]]}, "structure_after_r2SCAN": {"cell_angstrom": [10.5, 10.5, 29.0], "elements": "O O O O Si Si O Si Si Si Si O O Si O O O O Si O O O Si O O O Si Si O Si Si Si Si O O O O Si O O O Si O Si O O O O Si O O O O O O Si Si O Si O O O O O Si O O O O Si O O Hf O O O O O O O O O O O O O O Hf O Hf O Hf O O Hf O O O O O Hf Hf O Hf O O O O O Hf O Hf Hf Hf O Hf O Hf O Hf O O O O O O Hf Hf Hf O Hf O O O Hf Hf Hf O O O O Hf Hf O Mg W O O O O W O O Mg O Mg Mg O O O Mg O O Mg", "tags": "11100110101111110100100100100100010101110111101110000011010011101010010111211112112221122211221212112121222222211222121212121112221211212112111211111111111111111111", "positions_angstrom": [[3.249, 4.66, 11.474], [9.369, 6.918, 11.671], [10.472, 4.598, 12.294], [1.158, 9.436, 7.494], [10.282, 9.322, 8.3], [5.778, 2.801, 14.967], [3.756, 6.533, 14.656], [3.871, 9.848, 6.808], [9.317, 4.094, 13.315], [7.702, 5.45, 6.759], [3.607, 0.243, 9.686], [3.514, 7.057, 10.238], [1.229, 6.381, 10.937], [7.738, 7.984, 15.478], [5.656, 7.78, 11.682], [5.067, 4.273, 14.993], [6.388, 6.367, 6.56], [2.32, 2.885, 14.692], [8.786, 3.986, 9.152], [4.925, 8.612, 6.638], [10.0, 4.886, 9.742], [4.45, 1.598, 9.129], [5.206, 7.167, 7.321], [10.086, 1.397, 10.654], [5.641, 7.363, 8.886], [8.546, 9.056, 5.72], [1.21, 3.937, 15.138], [4.771, 2.083, 7.616], [7.656, 3.997, 6.025], [2.568, 5.753, 10.39], [1.164, 9.407, 5.882], [3.706, 4.853, 8.216], [9.131, 0.048, 6.123], [4.801, 4.613, 9.445], [3.899, 6.18, 7.281], [8.146, 3.318, 10.449], [9.299, 10.493, 7.753], [4.851, 4.214, 11.044], [7.424, 1.17, 11.44], [4.715, 1.623, 15.3], [9.624, 7.906, 7.839], [0.606, 0.12, 10.87], [10.081, 3.695, 14.784], [8.758, 2.071, 11.299], [5.717, 0.282, 12.925], [0.422, 7.996, 5.474], [2.174, 0.537, 10.436], [5.769, 5.054, 11.974], [4.905, 7.899, 10.278], [3.931, 3.467, 7.384], [6.352, 2.299, 7.484], [4.395, 0.877, 6.573], [0.125, 0.099, 5.416], [2.744, 9.601, 5.623], [8.147, 8.852, 13.134], [2.138, 6.807, 14.645], [9.46, 7.758, 6.204], [4.43, 9.578, 10.565], [7.792, 2.586, 6.83], [8.871, 6.288, 5.984], [5.008, 2.595, 11.398], [9.075, 2.584, 12.776], [6.638, 7.049, 14.628], [8.246, 1.367, 5.841], [6.07, 1.677, 12.242], [8.867, 2.793, 8.042], [8.175, 5.119, 13.538], [2.251, 5.004, 8.915], [7.91, 5.144, 8.365], [10.286, 5.705, 11.132], [3.472, 9.816, 8.396], [0.095, 9.457, 9.848], [4.776, 4.885, 19.302], [3.178, 6.248, 19.762], [1.471, 9.714, 23.406], [0.299, 10.337, 18.355], [8.797, 3.82, 17.42], [7.196, 7.242, 16.925], [3.346, 10.176, 13.881], [6.714, 6.216, 23.409], [1.703, 8.004, 18.448], [1.554, 10.169, 15.859], [1.786, 7.964, 21.59], [9.529, 9.719, 23.357], [9.525, 6.223, 23.364], [8.444, 1.236, 17.552], [9.475, 7.989, 18.134], [5.566, 0.966, 22.978], [4.316, 4.474, 21.396], [8.158, 6.22, 21.887], [5.453, 2.993, 19.549], [7.563, 7.811, 18.902], [4.316, 0.967, 21.391], [7.041, 4.468, 21.594], [6.864, 2.853, 18.107], [7.04, 0.968, 21.593], [5.805, 1.162, 17.945], [4.272, 6.226, 23.354], [8.411, 6.105, 19.758], [0.577, 5.641, 19.067], [5.57, 4.468, 22.981], [1.867, 2.785, 18.016], [7.04, 7.968, 21.596], [2.126, 6.042, 17.824], [1.789, 0.966, 21.589], [9.568, 0.968, 21.403], [9.528, 2.718, 23.358], [6.715, 9.718, 23.409], [1.786, 4.47, 21.584], [2.904, 9.716, 21.873], [4.273, 9.719, 23.346], [9.488, 0.852, 19.295], [9.976, 8.317, 13.06], [0.323, 0.966, 22.984], [9.567, 4.47, 21.404], [5.565, 7.967, 22.982], [1.416, 7.757, 13.613], [0.324, 4.467, 22.985], [5.812, 6.627, 19.545], [0.321, 7.965, 22.988], [1.557, 7.121, 16.134], [1.47, 6.213, 23.408], [3.255, 4.33, 18.04], [1.47, 2.72, 23.4], [4.181, 9.609, 16.36], [2.865, 2.488, 19.775], [4.259, 1.142, 19.235], [2.906, 6.218, 21.876], [8.156, 9.718, 21.885], [4.273, 2.719, 23.345], [9.538, 4.41, 19.249], [6.714, 2.718, 23.405], [8.294, 9.725, 19.773], [3.434, 9.821, 19.728], [8.158, 2.718, 21.884], [5.455, 6.058, 16.056], [2.905, 2.719, 21.871], [5.983, 4.679, 17.582], [8.194, 2.738, 19.743], [9.568, 7.965, 21.403], [0.216, 2.679, 19.191], [0.452, 8.8, 17.038], [4.253, 8.024, 19.191], [4.315, 7.966, 21.393], [6.951, 6.45, 12.686], [3.227, 10.819, 15.522], [8.844, 1.111, 14.871], [0.344, 2.006, 16.573], [3.072, 1.322, 17.46], [9.401, 8.045, 15.284], [9.148, 2.262, 16.159], [6.462, 2.594, 13.519], [7.17, 9.504, 15.594], [7.482, 10.453, 13.893], [1.66, 5.256, 14.268], [6.012, 10.055, 16.969], [0.165, 7.548, 19.708], [5.893, 8.994, 18.597], [4.142, 6.816, 17.408], [1.222, 4.399, 16.703], [4.647, 9.273, 12.63], [0.354, 9.968, 12.305], [7.054, 2.755, 15.97], [3.506, 4.514, 13.725]]}, "run_times": ["melt and quench of 2 cells with the learned potential PET-MAD, 64 runs (164 atoms): 1,999 to 5,488 s each on 4 vCPUs (AMD EPYC, Intel Xeon).", "r²SCAN relaxation, 128 runs (164 atoms): 104 to 896 s each on 16 vCPUs (AMD EPYC, Intel Xeon).", "HSE06 single point, 4 runs (164 atoms): 408 to 715 s each on 16 vCPUs (AMD EPYC, Intel Xeon)."]}